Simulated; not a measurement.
{"step": "cyclo[C(CH2CH3)(SiCl)CHCHCHCH]* → cyclo[C(CH2CH3)(Si)CHCHCHCH]* + Cl*", "face": "NiSi₂(111)", "about": "Part of a network of reactions for the thermal atomic layer deposition of NiSi2 on itself. The slab was cut from the crystal at rev-vdW-DF2's lattice (a = 5.437 Å), and is 10.9 Å thick, with its lowest 50% of atoms held and Si outermost. In rev-vdW-DF2 it had the lowest surface energy of 18 endings of 9 low-index faces that aren't polar, each in its smallest cell, at chemical potentials midway between those of the film's equilibria with its two neighbouring solids. In rev-vdW-DF2's tests of this slab with Cl, CO and an adatom, a finer k-mesh than the energies' moved an energy of adsorption by up to 0.02 eV (2.5%), a wider cell (where the site was the same) by 0.009 eV (1.1%), and more held layers by 0.01 eV (1.2%), where the percentages are of those energies' mean size.", "method": "Plane-wave PAW DFT in our DFT code. rev-vdW-DF2 made the structures and vibrations, from starts that learned potentials proposed, and r²SCAN+rVV10, optB88-vdW and RPBE are single points on those structures. optB88-vdW is close kin to rev-vdW-DF2, so their agreement shows little, and RPBE has no dispersion, so it binds large fragments too weakly. A star marks what is adsorbed. Each fragment is alone in its cell on a clean face, where a film that grows is crowded and rough. Energies are electronic, with no zero-point energy unless they say so. The slab is Ni36Si72, with its lowest 54 atoms held, in a cell of 1.15 nm² by 30 Å, with a dipole correction. Its k-mesh is 2×2 shifted for structures and 3×3 shifted for energies, which are extrapolated from a Gaussian smearing of 0.2 eV. Each energy had a search for lower electronic states. rev-vdW-DF2's also tested for a magnet, and the other methods have spin only where it found one. Wavenumbers are with the slab held still, so by the reduced mass the stretch of a bond to one of its atoms is too low, by up to about half where that atom is much the lighter. Reactants and products are each at their lowest found, and apart, from runs that aren't among those timed here. Atoms count as bonded within 1.22 times the sum of their covalent radii plus 0.1 Å, and hollows of different stacking aren't told apart.", "search": "The learned potential PET-MAD began 18 scans and 40 guesses with the bonds half made, and refined the lowest, which it also tried at 24 other places. Another learned potential climbed from 32 copies of the lowest tops. DFT tried 3 of the lowest paths, and a lower one may exist. Moves between sites and conformers are taken to be faster than the step. One calculator jumped between all these structures, which is the likely cause of any warning on its trajectory's energy.", "known_errors": ["Against 15 barriers of small molecules on Ru, Rh, Ir and NiAl, derived from measurements (three are those of functionals that match molecular beams, one of them RPBE), the mean absolute error was 0.41 eV (46% of the mean size) in rev-vdW-DF2, 0.50 (55%) in r²SCAN+rVV10, 0.35 (39%) in optB88-vdW and 0.16 (18%) in RPBE. On average rev-vdW-DF2 put the 7 from the gas 0.56 eV (77%) too low, the 5 splittings on the surface 0.29 eV (31%) too low and the 3 recombinations 0.28 eV (22%) too high. In rev-vdW-DF2, 29 differences between them of over 0.2 eV (0.87 on average) were 58% off, and 86% had the right sign. So rev-vdW-DF2 missed our pass mark (0.2 eV and 25%, with differences under 50% off and 85% right in sign). RPBE met it. Trends between faces are barely tested. No measured case had a halogen, a precursor or a large ligand, or was on Mo or a silicide.", "A random 162 steps were searched again on PET-MAD alone, about three times as hard and from another seed. In rev-vdW-DF2 its top was over 0.1 eV lower (about 14% of a typical barrier) in 24, and that much higher in 11. Only 10 of the lower ones were converged saddles that lead to the products, and those were at most 0.5 eV lower.", "As a test of the program alone, VASP made r²SCAN+rVV10 single points on the same structures for 1099 steps of smaller fragments without spin. Its barriers differed from our DFT code's by a mean 0.004 eV (0.6% of their mean size), and by at most 0.03."], "outcome": "The top is a saddle that was converged on DFT's forces, with a negative curvature along its mode. DFT relaxations from its two sides gave the structures before and after it. Those could stop at 0.05 eV/Å, so either may be a shelf and no true minimum.", "top_above_the_reactants_eV": {"r²SCAN+rVV10": 1.12, "optB88-vdW": 0.93, "RPBE": 0.9}, "reaction_energy_eV": {"rev-vdW-DF2": -0.08, "r²SCAN+rVV10": -0.11, "optB88-vdW": -0.1, "RPBE": -0.04, "range": "0.07 eV, of values near zero (0.03 eV without RPBE)", "signs": "agree"}, "rates": {"about": "By transition-state theory, at kT/h over the highest in free energy of the top and the two sides, with no tunnelling, diffusion or count of equivalent paths. Where two fragments meet, a constant is per site, and is to be multiplied by both coverages. The adsorbate's atoms vibrate harmonically on a rigid slab, with imaginary modes and those under 50 cm⁻¹ raised to that, which understates the entropy of what is loosely bound.", "°C": [200, 300, 400], "forward": {"rev-vdW-DF2_zero_point_change_to_the_top_eV": -0.04, "rev-vdW-DF2_prefactor_over_the_top_at_300_°C_per_s": "6.0e+13", "log10_rate_constant_per_s": {"rev-vdW-DF2": [4.1, 5.9, 7.1], "r²SCAN+rVV10": [2.1, 4.2, 5.7], "optB88-vdW": [4.2, 6.0, 7.2], "RPBE": [4.5, 6.2, 7.4], "range": [2.4, 2.0, 1.7], "range_without_RPBE": [2.1, 1.8, 1.5]}}, "backward": {"rev-vdW-DF2_zero_point_change_to_the_top_eV": -0.02, "rev-vdW-DF2_prefactor_over_the_top_at_300_°C_per_s": "6.8e+13", "log10_rate_constant_per_s": {"rev-vdW-DF2": [3.1, 5.0, 6.4], "r²SCAN+rVV10": [0.8, 3.1, 4.8], "optB88-vdW": [3.0, 5.0, 6.3], "RPBE": [3.9, 5.7, 7.0], "range": [3.1, 2.6, 2.2], "range_without_RPBE": [2.3, 1.9, 1.6]}}}, "in_rev-vdW-DF2": {"apart": {"cyclo[C(CH2CH3)(SiCl)CHCHCHCH]*": "Si to 1 Ni and 2 Si; C to 1 Si (×2)", "cyclo[C(CH2CH3)(Si)CHCHCHCH]*": "Si to 1 Ni and 2 Si; C to 1 Si (×2)", "Cl*": "Cl to 1 Si"}, "along_the_path": {"before": {"eV_against_the_top_on_the_structures_mesh": -0.43, "parting_Si9–Cl10_Å": 2.14, "bonded": "Si to 1 Ni and 2 Si; C to 1 Si"}, "top": {"eV_against_the_top_on_the_structures_mesh": 0.0, "parting_Si9–Cl10_Å": 2.57, "bonded": "Si to 1 Ni and 2 Si; Cl to 1 Si; C to 1 Si"}, "after": {"eV_against_the_top_on_the_structures_mesh": -0.61, "parting_Si9–Cl10_Å": 4.0, "bonded": "Si to 1 Ni and 2 Si; Cl to 1 Si"}}, "at_the_top": {"bonds_to_the_slab_Å": {"Si9–Si(s)": [2.36, 2.39], "Si9–Ni(s)": [2.42], "Cl10–Si(s)": [2.52], "C17–Si(s)": [2.21]}, "own_bonds_Å": {"C1–C5": 1.53, "C5–C8": 1.56, "C8–Si9": 1.96, "Si9–Cl10": 2.57, "C8–C11": 1.49, "C11–C13": 1.38, "C13–C15": 1.42, "C8–C17": 1.53, "C15–C17": 1.43}, "bader_charge_e": -0.4, "bader_charges_e": {"C1": 0.02, "C5": 0.06, "C8": -0.55, "Si9": 0.88, "Cl10": -0.61, "C11": -0.05, "C13": -0.02, "C15": -0.05, "C17": -0.3}, "work_function_eV": {"clean": 4.74, "with_it": 4.15}, "d_band_centre_of_the_bonded_atoms_when_clean_eV": -2.67, "largest_move_of_a_slab_atom_Å": 0.15, "wavenumbers_cm-1": "164i 51 56 60 88 103 110 132 157 165 199 224 252 291 314 398 427 531 551 726 746 775 801 805 843 865 909 934 1000 1026 1044 1057 1066 1097 1137 1241 1263 1300 1324 1367 1376 1427 1440 1444 1462 2920 2942 2961 3003 3010 3052 3099 3105 3126", "structure_Å": "C1 0.00 0.00 3.72; H2 -0.12 -0.88 3.07; H3 -0.54 -0.20 4.65; H4 -0.50 0.85 3.22; C5 1.47 0.29 4.03; H6 1.54 1.10 4.77; H7 1.93 -0.60 4.48; C8 2.34 0.73 2.82; Si9 2.30 -0.64 1.41; Cl10 2.27 -3.04 2.33; C11 3.76 0.97 3.22; H12 4.42 0.18 3.58; C13 4.07 2.31 3.12; H14 5.03 2.76 3.37; C15 2.95 3.01 2.62; H16 2.90 4.09 2.45; C17 1.93 2.08 2.25; H18 0.87 2.36 2.25; Ni(s) 2.27 0.20 -0.87; Si(s) 4.20 -0.98 0.05; Si(s) 0.36 -0.96 0.05; Si(s) 2.27 -4.18 0.08; Si(s) 2.23 2.32 0.08"}}, "run_times": ["a search for a fragment's poses with the learned potential PET-MAD (126 atoms): 1,682 s on 16 vCPUs (Intel Xeon).", "a search for a step's saddles with the learned potential PET-MAD (126 atoms): 1,019 s on 16 vCPUs (AMD EPYC).", "rev-vdW-DF2 search for a saddle and its ends in our DFT code, with the learned potential PET-MAD choosing the steps, 2 runs (126 atoms): 565 to 2,558 s each on 16 vCPUs (AMD EPYC, Intel Xeon).", "rev-vdW-DF2 relaxation of a slab in our DFT code (108 atoms): 33 s on 16 vCPUs (AMD EPYC).", "rev-vdW-DF2 single point on a slab in our DFT code, with a search for lower electronic states, 3 runs (108 to 126 atoms): 26 to 438 s each on 16 vCPUs (AMD EPYC).", "r²SCAN+rVV10 single point on a slab in our DFT code, with a search for lower electronic states, 2 runs (108 to 126 atoms): 154 to 343 s each on 16 vCPUs (AMD EPYC, Intel Xeon).", "optB88-vdW single point on a slab in our DFT code, with a search for lower electronic states, 2 runs (108 to 126 atoms): 47 to 185 s each on 16 vCPUs (AMD EPYC, Intel Xeon).", "RPBE single point on a slab in our DFT code, with a search for lower electronic states, 2 runs (108 to 126 atoms): 34 to 52 s each on 16 vCPUs (AMD EPYC).", "searches for saddles and their ends with a learned potential, and not DFT (126 atoms): 10 s on one shared H100.", "rev-vdW-DF2 force constants of an adsorbate by finite differences in our DFT code, 3 runs (126 atoms): 606 to 1,932 s each on 16 vCPUs (AMD EPYC, Intel Xeon)."]}